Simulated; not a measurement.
{"formula": "Co2PdSe6", "space_group": "C2/m", "property": "optical response and colour of a metal", "method": {"name": "r²SCAN+rVV10", "program": "dft", "known_error": "In our tests on 21 metals, its reflectance near 633 nm missed the measured one by 4 percentage points in the median, but by 19 to 28 in copper, TiN and AuAl₂, and in an earlier test by 38 in VN."}, "notes": ["The spectrum is that of independent particles, without local fields or spin–orbit coupling. The free electrons' damping isn't calculated, but taken as 0.1 eV. The transitions between bands are smeared by 0.1 eV, and their lifetimes, which would smooth peaks and dips, are left out.", "A reflectance is a flat surface's at normal incidence, and the colour is that of its mirror reflection in daylight. They and ε are means over polarisations. The film is free-standing and has that mean ε, and the sunlight is AM1.5G. The sphere is far smaller than the wavelength, and a value for a range is a mean over photon energy.", "Local fields would change ε most for light polarised perpendicular to its layers.", "The lowest plasmon is taken as the first energy at which ε₁ rises through zero with an ε₂ under 2, or under 5 if that zero is sharp. The strongest peak of energy loss can lie far higher. Over 8 eV ε₁ often grazes zero, so the plasmon can be many eV wide, and another zero could have counted. Its energy hasn't been tested against measurement."], "structure": {"cell": {"a": 10.46, "b": 3.661, "c": 10.525, "beta": 118.37}, "sites": [["Co", "4i", 0.3328, 0, 0.6611], ["Pd", "2a", 0, 0, 0], ["Se", "4i", 0.11, 0, 0.4476], ["Se", "4i", 0.228, 0, 0.2347], ["Se", "4i", 0.4397, 0, 0.1252]], "relaxed_in": "r²SCAN+rVV10", "starting_structure": "a calculated one from the Alexandria database"}, "values": {"unscreened_plasma_energy_of_free_electrons_eV": 2.95, "least_unscreened_plasma_energy_over_polarisations_eV": 1.77, "polarisation_of_plasmon_and_onset": "in the direction in which the crystal conducts best", "lowest_plasmon_eV": 20.66, "interband_onset_eV": null, "reflectance_percent": {"450 nm": 53, "550 nm": 51, "633 nm": 49, "650 nm": 49}, "permittivity_at_633_nm": {"ε1": 3.1, "ε2": 18}, "interband_ε2": {"0.5 eV": 19, "0.75 eV": 16, "1 eV": 19, "1.25 eV": 26, "1.5 eV": 23, "2 eV": 18, "3 eV": 11, "5 eV": 4.9}, "colour_CIELAB": {"L*": 77, "a*": -3, "b*": -2, "C*": 3}, "sunlight_absorbed_by_an_opaque_piece_percent": 49, "daylight_through_a_10_nm_film_percent": 25, "width_of_hyperbolic_range_eV": 0.0, "absorption_of_a_small_sphere_in_water_um2_per_um3": {"400 to 700 nm": 15, "700 to 1350 nm": 5.4}, "mean_interband_ε2_from_800_to_2500_nm": 20}, "ground_state": {"method": "r²SCAN+rVV10", "program": "dft", "energy_above_hull_meV_per_atom": 72, "magnetic_order": "none"}, "notes_on_the_results": {"notes": ["The free electrons' plasma energy is 2.95 eV (3.8 along b, 3.0 at 17° from c and 1.8 at 45° from a). The plasmon is given for light polarised in the direction in which the crystal conducts best. That polarisation's ε₁ first rises through zero at 1.08 eV, but with an ε₂ of 13 that is too damped to count as a plasmon. The lowest zero that is sharp, or has little loss, is the plasmon at 20.66 eV.", "Up to 8 eV, the mean ε₂ of the transitions between bands has a local peak of 26 at 1.3 eV. For light polarised in the direction in which the crystal conducts best, the ε₂ of the transitions between bands is already over 1 at 0.3 eV, the lowest energy that is looked at, so no onset is given. A clear window, in which it stays under 1 just above the plasmon, is looked for only where the plasmon lies under 5 eV.", "At 633 nm, by axis, ε is −7.8 + 29i at 17° from c, 7.6 + 12i along b and 9.4 + 14i at 45° from a. Depending on the polarisation, the reflectance runs from 40 to 65%, a contrast of 25 points.", "The absorption of a small sphere of it in water has no strong, clear peak between 0.5 and 5 eV, but rises to 79 μm² per μm³ by 5 eV. The sphere's plasmon needs ε₁ near −3.5 and a small ε₂.", "From 4.86 eV to 7.36 eV, ε₁ is negative for one polarisation and positive for another, and that is the widest of several such stretches. But to count as hyperbolic it has to be larger in size than ε₂ in both, and no such range is 0.05 eV wide. Within that stretch it comes nearest at 6.04 eV, where ε is −1.8 + 3.4i at 26° from a and 1.8 + 3.4i at 54° from c."]}, "run_times": {"this_property": ["r²SCAN+rVV10 single point with independent-particle optics (9 atoms, 400 k-points, 100-point k-mesh for the optics, 142 bands, k·p interpolation between the k-points): 49 s on 16 vCPUs (AMD EPYC)."]}}